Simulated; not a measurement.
{"subject": "Segregation of F as an interstitial to the coincidence interface of C54 TiSi2(001) with Si-terminated 3C-SiC(111)", "series": ["Guests as interstitials at the coincidence interface of C54 TiSi2(001) with Si-terminated 3C-SiC(111), in which the guest changes", "F as an interstitial at the interfaces of TiSi2 (C54), in which the other material or the faces that meet changes"], "method": "Plane-wave PAW r²SCAN, at a cutoff of 570 eV, with no spin–orbit coupling, zero-point energy or entropy. The periodic cell has 119 sites and one guest for every 0.59 nm² of the interface, 8.2 Å from its images. Its size is fixed, and its second interface, whose atoms are held, is 14.9 Å away across the TiSi2. The learned potential PET-MAD proposed forms at the interface from 66 starts. r²SCAN relaxed 6 of those forms, mostly the likeliest to be lowest. The perfect crystal, in a cell of 96 sites, was searched likewise. The potential also started the guest on the host's sites, with that atom pushed into a hole or onto the face, and in further holes. Forms that DFT found lower from those are included. Throughout, the perfect crystal included, the guest is an added atom. It may prefer another sort of site, which isn't compared here. A guest beside a vacancy wasn't tried, and a large one may lie lower there. Nor was it tried on the sites of the SiC or inside that, where it may lie lower. Relaxations ran to 0.015 eV/Å, looser than the program's default, on 6 k-points with a Gaussian smearing of 0.25 eV. Each energy is a single point on 39 k-points, at a smearing of 0.15 eV, with a search for lower electronic states, extrapolated to no smearing. In those the program solves a few k-points and interpolates to the rest, which isn't its default, and the search's trials take a coarser mesh. The other cells' meshes are about as dense. The other methods are such single points on r²SCAN's lowest structures, scaled to their own volume of TiSi2: PBEsol (510 eV, lengths × 0.996) and RPBE (510 eV, lengths × 1.0114). Neighbours are an element's atoms up to 1.25 times as far as its nearest. A segregation energy is a form's energy less that of the guest's lowest form in the perfect crystal, so a negative one means that the interface binds it. Whether the guest would dissolve or precipitate isn't tested.", "known_errors": "In our tests on 6 cases at interfaces, twice the area moved the lowest segregation energy by 0.04 eV on average (8% of the mean size, and at most 0.11 eV), and the change in the work of separation by 0.07 eV on average (8% of the mean size, and at most 0.18 eV). Harder searches on other potentials found a form over 0.05 eV lower, in the bulk or at the interface, in none of 20 random cases, and on the faces in 4 of 20. None of those tests had a compound wire or SiO2. An added guest in a conducting compound has many forms. ", "lab_check": "Too few measurements could be compared to pass or fail our segregation energies at interfaces. Against the only one, a loosely measured enthalpy at Al's interface with Al₂O₃, r²SCAN bound the guest too weakly, by 57% of the measured size.", "clean_interface": {"method": "r²SCAN", "surface_cells_of_wire_and_partner": [3, 7], "angle_between_their_shortest_lattice_vectors_deg": 10.7, "wire_strain_percent": 0, "partner_principal_strains_percent": [1.6, 1.0], "wire_thickness_A": 14.9, "partner_thickness_A": 10.3, "wire_atoms_in_a_full_layer": 9, "wire_atoms_added_at_the_interface": 0, "wires_outer_layers": [{"atoms": 9, "spacing_from_the_partners_first_layer_A": 2.26}], "pairs_across_the_interface": {"Si-C": {"shortest_A": 3.11}, "Si-Si": {"shortest_A": 2.36, "within_2.66_A": {"pairs_per_nm2": 10.2, "mean_A": 2.51}}, "Ti-C": {"shortest_A": 2.49, "within_2.83_A": {"pairs_per_nm2": 3.4, "mean_A": 2.57}}, "Ti-Si": {"shortest_A": 2.61, "within_3.25_A": {"pairs_per_nm2": 15.3, "mean_A": 2.81}}}, "work_of_separation_J_m2": 2.83, "parted_face": "The faces keep the interface's own arrangement or number of atoms, so they aren't both perfect.", "work_of_adhesion_against_a_perfect_face_J_m2": 2.8, "work_of_parting_one_layer_within_the_wire_J_m2": 2.85, "found_by": "learned potentials' searches over translations and the number of the wire's formula units, with the lowest forms relaxed in r²SCAN. The orientation and termination were chosen, and the interface was kept sharp.", "antisites": "The clean interface already has Ti on a site of the crystal's Si (0.8 Å from the plane) and Si on a site of the crystal's Ti (1.4 Å from the plane). Sites here are named by their atoms in the clean cell. So a guest or vacancy in such an atom's place is really on the other sublattice, and its binding includes that antisite's removal, while the other element in its place restores the crystal's order."}, "in_the_perfect_crystal": [{"form": "interstitial", "r²SCAN": {"nearest_site_of_the_clean_cell_A": 1.02, "guest_to_neighbours_A": {"Si": [1.73], "Ti": [1.97, 2.13]}, "guest_Voronoi_volume_A3": 11.0, "largest_move_of_the_host_A": 0.84, "guest_Bader_charge_e": -0.95}}, {"form": "interstitial", "r²SCAN": {"nearest_site_of_the_clean_cell_A": 1.15, "guest_to_neighbours_A": {"Si": [1.77, 2.12], "Ti": [2.27, 2.3]}, "guest_Voronoi_volume_A3": 11.3, "largest_move_of_the_host_A": 0.8, "guest_Bader_charge_e": -0.98, "above_the_lowest_eV": 0.03}}], "at_the_interface": [{"form": "interstitial, 0.2 Å from the plane", "such_places_per_nm2": 1.7, "r²SCAN": {"nearest_site_of_the_clean_cell_A": 1.33, "guest_to_neighbours_A": {"Si": [1.65], "Ti": [2.12]}, "guest_Voronoi_volume_A3": 13.6, "largest_move_of_the_host_A": 1.24, "guest_Bader_charge_e": -0.94, "segregation_energy_eV": -2.19}}, {"form": "interstitial, 0.2 Å from the plane", "such_places_per_nm2": 1.7, "r²SCAN": {"nearest_site_of_the_clean_cell_A": 1.35, "guest_to_neighbours_A": {"Si": [1.63]}, "guest_Voronoi_volume_A3": 13.7, "largest_move_of_the_host_A": 0.74, "guest_Bader_charge_e": -0.96, "segregation_energy_eV": -2.1}}, {"form": "interstitial, 0.2 Å from the plane", "such_places_per_nm2": 1.7, "r²SCAN": {"nearest_site_of_the_clean_cell_A": 1.3, "guest_to_neighbours_A": {"Si": [1.67, 1.95]}, "guest_Voronoi_volume_A3": 13.1, "largest_move_of_the_host_A": 0.6, "guest_Bader_charge_e": -0.99, "segregation_energy_eV": -1.68}}, {"form": "interstitial, 0.7 Å from the plane", "such_places_per_nm2": 1.7, "r²SCAN": {"nearest_site_of_the_clean_cell_A": 1.25, "guest_to_neighbours_A": {"Si": [1.7]}, "guest_Voronoi_volume_A3": 12.6, "largest_move_of_the_host_A": 0.52, "guest_Bader_charge_e": -0.96, "segregation_energy_eV": -1.6}}, {"form": "interstitial, on the plane", "such_places_per_nm2": 1.7, "r²SCAN": {"nearest_site_of_the_clean_cell_A": 1.29, "guest_to_neighbours_A": {"Si": [1.65, 1.95], "Ti": [2.23]}, "guest_Voronoi_volume_A3": 12.3, "largest_move_of_the_host_A": 0.62, "guest_Bader_charge_e": -0.98, "segregation_energy_eV": -1.45}}, {"form": "interstitial, 1.0 Å from the plane", "such_places_per_nm2": 1.7, "r²SCAN": {"nearest_site_of_the_clean_cell_A": 1.11, "guest_to_neighbours_A": {"Si": [1.73, 1.83]}, "guest_Voronoi_volume_A3": 12.1, "largest_move_of_the_host_A": 0.83, "guest_Bader_charge_e": -1.02, "segregation_energy_eV": -1.24}}], "lowest_form": {"segregation_energy_eV": {"r²SCAN": -2.19, "PBEsol": -1.83, "RPBE": -2.1}, "agreement": "The methods agree on the sign. In r²SCAN, PBEsol and RPBE the interface binds the guest. They span 0.36 eV, or 16% of the largest."}, "cohesion": {"method": "The cell is parted between its two materials by 13 Å of vacuum, with a dipole correction, and relaxed. The change in the work of separation is the guest's energy on the faces less that in its lowest form at the interface (Rice and Wang's measure), so a positive one strengthens it and a negative one embrittles it. This is ideal brittle parting, with no plasticity, and it matters only as far as the guest gathers there. r²SCAN relaxed 5 of the potential's forms on the faces. The two materials stay joined at the cell's second interface.", "lab_check": "This sort missed its lab check, of the sign of a guest's effect on adhesion. With the guest in the lowest form that counted on either face, r²SCAN (in some cases r²SCAN+rVV10) had the right sign in 12 of 13 cases where it lowers a measured adhesion, and in 6 of 11 where it raises one (3 of 11 before we found values on oxides' faces unsound, and stopped counting them). With the guest kept on the wire's face those were 9 of 13 and 9 of 11. Most of the measurements are loose, and a bare face can be far more reactive than a real one.", "doubts": ["Some of these results are doubtful; see the notes after them."], "with_the_guest_on_the_face_of_the_wire": {"form": "added, 1.6 Å beyond the outermost plane of the face of TiSi2, with an atom or more of the host on another's site", "r²SCAN": {"site_without_the_guest": {"neighbours": "5 Si at a mean 2.66 Å and 2 Ti at a mean 2.60 Å"}, "guest_to_the_pushed_atom_A": 3.5, "guest_off_that_site_A": 2.34, "guest_to_neighbours_A": {"Ti": [1.8]}, "largest_move_of_the_host_but_for_the_pushed_atom_A": 2.12, "guest_Bader_charge_e": -0.69, "change_in_work_function_eV": 0.35, "segregation_energy_eV": -4.76}, "change_in_work_of_separation_eV_per_guest": {"r²SCAN": -2.56, "PBEsol": -3.17, "RPBE": -2.79}, "at_this_coverage": {"r²SCAN": {"J_m2": -0.7, "percent_of_the_clean_work": -24.6}}, "agreement": "The methods agree on the sign. In r²SCAN, PBEsol and RPBE it lowers the work of this parting, which isn't the easiest. They span 0.61 eV, or 19% of the largest."}, "with_the_guest_on_the_face_of_the_other_material": {"form": "added, 1.6 Å beyond the outermost plane of the face of SiC", "r²SCAN": {"guest_to_neighbours_A": {"Si": [1.6]}, "largest_move_of_the_host_A": 0.02, "guest_Bader_charge_e": -0.88, "change_in_work_function_eV": 0.27, "segregation_energy_eV": -5.49}, "change_in_work_of_separation_eV_per_guest": {"r²SCAN": -3.3, "PBEsol": -3.72, "RPBE": -3.45}, "at_this_coverage": {"r²SCAN": {"J_m2": -0.9, "percent_of_the_clean_work": -31.7}}, "agreement": "The methods agree on the sign. In r²SCAN, PBEsol and RPBE it lowers the work of separation of the interface. They span 0.42 eV, or 11% of the largest."}, "notes_on_the_results": {"doubts": ["A form that counts on the faces moves three or more of the host's atoms by over 0.6 Å in this narrow cell, so its energy may depend on the coverage. ", "In r²SCAN, PBEsol and RPBE, on the faces, the cell without the guest is magnetic, and the guest can change its moments."]}}, "structure": {"about": "The lowest form at the interface, relaxed in r²SCAN, in Å, from the guest outwards. The interface is normal to z.", "cell": [[7.115, 4.132, 0.0], [-7.158, 4.132, 0.0], [-0.29, -1.287, 25.18]], "atoms": "F 0.00 0.00 0.00; Si -0.06 -0.26 1.62; Ti -1.29 1.26 -1.12; Si 1.85 -0.75 -1.56; Si -1.59 -1.62 -1.18; C 0.24 1.50 2.10; C 1.30 -1.45 1.99; C -1.77 -0.86 2.02; Si 1.14 2.58 -0.89; Si -1.14 2.59 1.36; Si 1.89 2.12 1.38; Si 3.03 -0.90 1.32; Si -3.15 0.31 1.40; Si -1.39 -0.12 -3.20; Ti 0.95 1.29 -3.11; Si -2.09 -2.59 1.27; Si -3.47 -0.17 -0.89; Si 1.61 -3.10 -0.95; Si 1.02 -3.22 1.36; Ti 3.32 1.27 -0.95; Si 0.80 -1.58 -3.42; C 3.31 0.92 1.91; C -2.83 2.07 2.05; Si 0.22 1.52 3.94; Si 1.29 -1.46 3.89; Si -1.81 -0.87 3.90; Si 4.12 -1.15 -0.95; Si -1.40 2.78 -3.10; Ti -1.50 -2.84 -3.29; Si 3.34 0.05 -3.27; C 1.60 0.32 4.49; C -1.48 0.91 4.52; C -0.43 -2.05 4.47; Si -3.72 -1.37 -3.14; Ti -3.83 1.36 -3.04; Si 3.29 0.91 3.84; Si -2.84 2.09 3.90; C -4.85 -0.28 2.06; Si -0.76 -3.81 3.82; Ti -0.27 -0.71 -5.40; C 0.55 3.29 4.50; Si -0.31 2.00 -5.27; Si 2.09 0.66 -5.31; C 2.63 -2.63 4.52; C -3.50 -1.46 4.50; Si -2.61 0.68 -5.25; Si 2.16 -2.12 -5.31; Si -4.86 -0.27 3.91; Si -2.68 -2.09 -5.33; Ti 6.32 0.11 -0.68; Si -0.20 -3.46 -5.35; C 4.66 -0.26 4.46; Si 1.58 0.32 6.37; Si -1.50 0.91 6.39; C 6.38 0.30 1.87; Si -0.45 -2.05 6.37; C -0.13 -0.27 6.97; Ti 4.54 -0.73 -5.29; Si -6.35 0.08 -3.05; Si 0.53 3.30 6.38; Ti -5.04 -0.72 -5.22; Si 2.62 -2.62 6.40; Si -3.50 -1.45 6.38; Si -0.18 0.70 -7.44; C 1.90 2.10 6.97; C -1.15 2.70 6.98; C 2.94 -0.83 6.98; C -3.19 0.30 7.01; C 0.92 -3.21 6.99; Si -0.24 -2.13 -7.44; Ti 2.14 -0.72 -7.43; C -2.14 -2.63 7.01; Si 4.65 -0.26 6.36; Ti -2.60 -0.71 -7.42; Si 2.10 2.03 -7.39; Si -2.65 2.01 -7.40; Ti -0.24 3.39 -7.43; Si 4.54 0.66 -7.41; Si -0.13 -0.25 8.84; Si -4.96 0.65 -7.40; Si 1.89 2.11 8.83; Si -1.19 2.69 8.87; Si 2.95 -0.85 8.87; Si 0.91 -3.21 8.86; Si -3.20 0.35 8.91; Si -2.16 -2.63 8.91; C 0.20 1.48 9.46; Si 0.93 -0.05 -9.58; C 1.21 -1.40 9.47; Si -1.36 -1.42 -9.52; Ti -1.42 1.30 -9.53; C -1.83 -0.89 9.54; Ti 0.99 -2.80 -9.52; Si 0.99 2.71 -9.57; C 3.27 0.95 9.54; Ti 3.33 1.36 -9.51; Si 3.37 -1.44 -9.51; Si -3.84 -0.05 -9.52; C -0.76 -3.81 9.54; C 4.29 -2.02 9.40; C -4.92 -0.25 9.54; Si 5.70 -0.02 -9.51; Si -0.44 1.25 11.33; Ti -0.41 -2.11 11.27; Si 1.87 -1.15 11.36; Si -2.24 -0.36 11.45; Ti 1.84 2.17 11.37; Si -1.40 -0.17 -11.68; Si 1.04 -1.41 -11.64; Ti 0.98 1.33 -11.80; Si -1.35 2.76 -11.53; Si 3.31 -0.09 -11.53; Si 3.71 0.45 11.44; Ti -3.68 1.30 -11.67; Si 0.93 4.07 -11.62; Si 3.40 2.80 -11.66; Ti 4.28 -2.03 11.58; Si -5.18 0.56 11.43; Ti 5.66 1.35 -11.68; Si 6.64 -0.48 11.44"}, "run_times": ["relaxations with the learned potential PET-MAD, which propose the guest's sites, 4 runs (96 to 119 atoms): 138 to 399 s each on 16 vCPUs (AMD EPYC).", "r²SCAN relaxation, 35 runs (96 to 120 atoms): 110 to 985 s each on 8 vCPUs (AMD EPYC, Intel Xeon).", "r²SCAN single point, with a search for lower electronic states, in the DFT code, 10 runs (96 to 120 atoms): 423 to 671 s each on 8 vCPUs (AMD EPYC).", "PBEsol stresses of the perfect crystal, for its lattice, in the DFT code (6 atoms): 76 s on 16 vCPUs (AMD EPYC).", "PBEsol single point, with a search for lower electronic states, in the DFT code, 4 runs (96 to 120 atoms): 292 to 319 s each on 8 vCPUs (AMD EPYC, Intel Xeon).", "RPBE stresses of the perfect crystal, for its lattice, in the DFT code (6 atoms): 59 s on 16 vCPUs (AMD EPYC).", "RPBE single point, with a search for lower electronic states, in the DFT code, 4 runs (96 to 120 atoms): 223 to 320 s each on 8 vCPUs (AMD EPYC, Intel Xeon).", "r²SCAN single point, with a search for lower electronic states, in the DFT code, 3 runs (119 to 120 atoms): 2,640 to 4,439 s each on 16 vCPUs (Intel Xeon).", "r²SCAN single point, with a search for lower electronic states, in the DFT code, 3 runs (120 atoms): 58 to 84 s each on one H100.", "PBEsol single point, with a search for lower electronic states, in the DFT code, 2 runs (119 to 120 atoms): 1,437 to 3,182 s each on 16 vCPUs (Intel Xeon).", "RPBE single point, with a search for lower electronic states, in the DFT code, 2 runs (119 to 120 atoms): 569 to 654 s each on 16 vCPUs (AMD EPYC).", "PBEsol single point, with a search for lower electronic states, in the DFT code (120 atoms): 51 s on one H100.", "RPBE single point, with a search for lower electronic states, in the DFT code (120 atoms): 41 s on one H100."]}